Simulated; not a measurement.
{"formula": "NpP2ClO8", "space_group": "C2/m", "property": "band gap", "method": {"name": "HSE06, without phonons or spin–orbit coupling", "program": "dft", "known_error": "We have no test on such magnets, and in our tests on four magnetic dioxides of actinides HSE06 missed the measured gap by 0.3 eV on average."}, "notes": ["Whether the gap is direct is judged in the zone of the magnetic cell, which is twice as large as the crystal's primitive cell and folds its bands.", "Spin–orbit coupling, which is left out, splits a partly filled f shell, and may change this gap markedly.", "The remaining notes are on the crystal's structure and ground state.", "A partly filled 5f shell has several states in r²SCAN, and a calculation can end in one that is up to 0.1 eV per atom above the lowest, with another gap and another ranking of the magnetic orders.", "The ground state's moments on neptunium are the spins alone, without the orbital moments that spin–orbit coupling brings. The real moments on neptunium, and their order, may be quite different, or they may vanish.", "r²SCAN puts the filled 5f levels of neptunium too high and the empty ones too low, so the real gap may be much wider than r²SCAN's, as it was by 1.5 to 2 eV in our tests of three dioxides.", "r²SCAN can choose the wrong magnetic order, or give one to a crystal that really has none."], "caution": "The crystal's structure or ground state is in some doubt; see the notes after the results.", "structure": {"cell": {"a": 9.463, "b": 5.674, "c": 7.773, "beta": 105.93}, "sites": [["Np", "2a", 0, 0, 0], ["P", "4i", 0.2926, 0, 0.7771], ["Cl", "2c", 0, 0, 0.5], ["O", "4i", 0.1832, 0, 0.8951], ["O", "4i", 0.2128, 0, 0.5787], ["O", "8j", 0.109, 0.2805, 0.1742]], "relaxed_in": "r²SCAN", "starting_structure": "a calculated one from the Alexandria database"}, "values": {"band_gap_eV": 1.92, "gap_type": "indirect", "least_direct_gap_eV": 2.0, "band_gap_with_spin_orbit_eV": null}, "ground_state": {"method": "r²SCAN", "program": "dft", "energy_above_hull_meV_per_atom": 106, "band_gap_eV": 0.82, "band_gap_with_spin_orbit_eV": 0.73, "magnetic_order": "antiferromagnetic"}, "notes_on_the_results": {"notes": ["HSE06 with spin–orbit coupling isn't set up here for magnets. The change that the coupling makes in r²SCAN would leave a gap of 1.83 eV, but what it does to this partly filled shell there needn't hold in HSE06.", "The remaining notes are on the crystal's structure and ground state.", "Relaxing the crystal in its magnetic order failed or led to another order, so its structure is not its own minimum."]}, "run_times": {"this_property": ["HSE06 single point with band energies, 2 runs (24 atoms, 24 k-points, bands at 6 k-points, spin-polarised): 15 to 40 min each on 16 vCPUs (Intel Xeon).", "PBEsol+U single point, 2 runs (24 atoms, 8 k-points, spin-polarised): 26 to 66 s each on 4 vCPUs (Intel Xeon).", "PBEsol+U search for the lowest filling of the orbitals (24 atoms, 8 k-points, spin-polarised, light settings): 84 s on 4 vCPUs (Intel Xeon).", "Together these used 15 vCPU-hours."]}}